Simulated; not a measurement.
{"formula": "Zr2CoAg", "space_group": "P4/mmm", "property": "magnetocrystalline anisotropy and orbital moments", "method": {"name": "r²SCAN with spin–orbit coupling, in the projected form, by second variation, summed by tetrahedra", "program": "dft", "known_error": "On 20 ferromagnetic metals in our tests, given their measured structures and orders, it had the measured easy direction for 16 and the anisotropy constant within a factor of two for 10, but another order can reverse its sign. r²SCAN has no unique form for spins that can tilt. On 60 random magnets with small cells, in the DFT code but with smearing, older PAW data and coarser k-meshes, the spin–orbit part in its multicollinear form, which we trust less, differed from the projected form's by a median of 21%, and had the other sign for 6. In the projected form, second variation came within 10% of self-consistent runs for 56 of the 58 of those that had both."}, "notes": ["The anisotropy is for 0 K, and includes the dipolar energy. We haven't tested the orbital moments against measurements.", "The remaining notes are on the crystal's structure and ground state.", "r²SCAN puts the magnetic metals Cr, Fe and Co too low in energy beside many of their compounds, so one that has been made can seem unstable, most of all where that element is among its competing phases.", "r²SCAN can give a metal moments that are too large, or that the real one lacks, and can choose the wrong order."], "caution": "The crystal's structure or ground state is in some doubt; see the notes after the results.", "values": {"anisotropy_constant_MJ_per_m3": 0.059, "anisotropy_energy_meV_per_magnetic_atom": 0.027, "easy_axis": "c", "direction_is_clear_of_the_k_point_error": true, "orbital_moments_μB": {"spins along c": {"Zr": -0.002, "Co": 0.059}, "spins along b": {"Zr": -0.007, "Co": 0.056}}}, "structure": {"cell": {"a": 3.175, "c": 7.262}, "sites": [["Zr", "2g", 0, 0, 0.2224], ["Co", "1c", 0.5, 0.5, 0], ["Ag", "1d", 0.5, 0.5, 0.5]], "relaxed_in": "r²SCAN", "starting_structure": "a calculated one from the Alexandria database"}, "ground_state": {"method": "r²SCAN", "program": "dft", "energy_above_hull_meV_per_atom": 80, "magnetic_order": "antiferromagnetic", "kind_of_order_is_decided_in_this_method": false}, "notes_on_the_results": {"notes": ["In the calculated order, spins are parallel out to 7.10 Å, and opposed in all of the Co–Co pairs at 7.26 Å and in all at 7.93 Å. The real crystal's pattern can be another.", "Spin–orbit coupling is added to the collinear state by second variation. In r²SCAN the spin moments within atomic spheres are Zr ±0.03, Co ±1.59 μB.", "The easiest direction is c. Spins along b cost 0.0268 meV per magnetic atom more, and along a, the hardest, 0.0274. The barrier between the first two is K = 0.059 MJ/m³, to within about 0.006 from the k-points and how they are summed.", "In meV per magnetic atom, the energy along b less that along c is made of +0.043 from spin–orbit coupling in second variation with smearing, +0.002 from removing the smearing and −0.018 from the dipolar fields between the atoms (without a sample's shape). Half the change in each element's spin–orbit energy is Zr +0.075, Co −0.007, Ag −0.027. That splits what two elements cause together equally between them, and would add up to the first part if second order were exact.", "Orbital moments are means over a site's atoms, projected on orthogonalised (Löwdin) atomic orbitals, in second variation, and positive where parallel to the atom's spin.", "The dipolar part is summed over the spin density of the run without spin–orbit coupling. It leaves out each atom's field on itself, taking an atom to be all the points that lie nearest to it.", "In its projected form, r²SCAN sees the spin density only along the direction that is being tested, so a tilt of the spins away from that direction has no exchange field.", "The finest k-mesh has 2,240 points. The directions' energies are summed on it by tetrahedra, which have no smearing but converge more slowly with the k-mesh. The density, the spin and orbital moments and the elements' shares have a Gaussian smearing of 0.1 eV. The PAW data and the cutoff, of 561 eV, are the defaults of the DFT code.", "The remaining notes are on the crystal's structure and ground state.", "The crystal's relaxation began in space group P2/m with 4 atoms in the primitive cell, and ended within 0.03 Å of the higher symmetry of space group P4/mmm.", "The magnetic order is undecided, since the lowest states are too close to rank with confidence."]}, "run_times": {"this_property": ["r²SCAN single point (8 atoms, 280 k-points, spin-polarised): 34 s on 4 vCPUs (Intel Xeon).", "NumPy and SciPy, dipolar sum over the spin density: 6 s on 4 vCPUs (Intel Xeon).", "r²SCAN single point with force-theorem magnetic anisotropy, continued from the converged state (8 atoms, 280 k-points, 2,240-point k-mesh for the non-self-consistent bands, spin-polarised): 4.9 min on 4 vCPUs (Intel Xeon).", "Together these used 22 vCPU-minutes."]}}